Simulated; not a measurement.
{"formula": "Rh2Te", "space_group": "P-62m", "property": "optical response and colour of a metal", "method": {"name": "r²SCAN", "program": "dft", "known_error": "In our tests on 21 metals, its reflectance near 633 nm missed the measured one by 4 percentage points in the median, but by 19 to 28 in copper, TiN and AuAl₂, and in an earlier test by 38 in VN."}, "notes": ["The spectrum is that of independent particles, without local fields or spin–orbit coupling. The free electrons' damping isn't calculated, but taken as 0.1 eV. The transitions between bands are smeared by 0.1 eV, and their lifetimes, which would smooth peaks and dips, are left out.", "A reflectance is a flat surface's at normal incidence, and the colour is that of its mirror reflection in daylight. They and ε are means over polarisations. The film is free-standing and has that mean ε, and the sunlight is AM1.5G. The sphere is far smaller than the wavelength, and a value for a range is a mean over photon energy. The dip is the lowest clear local minimum from 390 to 750 nm, and its place is only rough.", "The lowest plasmon is taken as the first energy at which ε₁ rises through zero with an ε₂ under 2, or under 5 if that zero is sharp. The strongest peak of energy loss can lie far higher. Over 8 eV ε₁ often grazes zero, so the plasmon can be many eV wide, and another zero could have counted. Its energy hasn't been tested against measurement."], "values": {"unscreened_plasma_energy_of_free_electrons_eV": 2.43, "polarisation_of_plasmon_and_onset": "none, as they are those of the mean ε", "lowest_plasmon_eV": 21.56, "interband_onset_eV": null, "reflectance_percent": {"450 nm": 54, "550 nm": 51, "633 nm": 53, "650 nm": 55}, "permittivity_at_633_nm": {"ε1": 1.0, "ε2": 21}, "dip_in_reflectance": {"wavelength_nm": 600, "reflectance_percent": 50}, "interband_ε2": {"0.5 eV": 33, "0.75 eV": 29, "1 eV": 26, "1.25 eV": 30, "1.5 eV": 38, "2 eV": 20, "3 eV": 14, "5 eV": 7.8}, "colour_CIELAB": {"L*": 77, "a*": 1, "b*": -2, "C*": 3}, "sunlight_absorbed_by_an_opaque_piece_percent": 45, "daylight_through_a_10_nm_film_percent": 22, "width_of_hyperbolic_range_eV": 0.0, "absorption_of_a_small_sphere_in_water_um2_per_um3": {"400 to 700 nm": 13, "700 to 1350 nm": 3.4}, "mean_interband_ε2_from_800_to_2500_nm": 31}, "structure": {"cell": {"a": 6.815, "c": 3.739}, "sites": [["Rh", "3f", 0.3871, 0, 0], ["Rh", "3g", 0.7332, 0, 0.5], ["Te", "1a", 0, 0, 0], ["Te", "2d", "1/3", "2/3", 0.5]], "relaxed_in": "r²SCAN", "starting_structure": "a calculated one from the Alexandria database"}, "ground_state": {"method": "r²SCAN", "program": "dft", "energy_above_hull_meV_per_atom": 82, "magnetic_order": "none"}, "notes_on_the_results": {"notes": ["The free electrons' plasma energy is 2.43 eV (2.4 across c and 2.5 along c). The mean ε₁ first rises through zero at 0.32 eV, but with an ε₂ of 22 that is too damped to count as a plasmon. The lowest zero that is sharp, or has little loss, is the plasmon at 21.56 eV.", "Up to 8 eV, the mean ε₂ of the transitions between bands has local peaks of 38 at 0.6 eV, 39 at 1.5 eV and 7.5 at 6.8 eV. It is already over 1 at 0.3 eV, the lowest energy that is looked at, so no onset is given. A clear window, in which it stays under 1 just above the plasmon, is looked for only where the plasmon lies under 5 eV.", "At 633 nm, depending on the polarisation, it reflects 56% across c and 47% along c, a contrast of 10 points by the unrounded values.", "The absorption of a small sphere of it in water has no strong, clear peak between 0.5 and 5 eV, but rises to 59 μm² per μm³ by 5 eV. The sphere's plasmon needs ε₁ near −3.5 and a small ε₂.", "From 4.33 eV to 5.61 eV, ε₁ is negative for one polarisation and positive for another, and that is the widest of several such stretches. But to count as hyperbolic it has to be larger in size than ε₂ in both, and no such range is 0.05 eV wide. Within that stretch it comes nearest at 4.60 eV, where ε is −0.99 + 9.2i across c and 1.3 + 7.4i along c."]}, "run_times": {"this_property": ["r²SCAN single point with independent-particle optics (9 atoms, 588 k-points, 153 bands, k·p interpolation between the k-points): 2.6 min on 4 vCPUs (Intel Xeon)."]}}